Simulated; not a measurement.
{"formula": "Ba3Ag4Ga4", "space_group": "Immm", "property": "orbital make-up of the electronic states", "method": {"name": "r²SCAN, with Löwdin's projections of the states", "program": "our DFT code", "known_error": "In our tests on 61 crystals, our DFT code and VASP agreed within 0.05 eV on a centre and 1 point on a share nine times in ten, but another choice of orbitals often changes a share by 10 to 60% of itself, and typically moves a centre by 0.1 eV, or by 0.3 for an early metal's d and 0.7 for a metal's p."}, "notes": ["Our DFT code projects the states on free atoms' orbitals, made orthogonal by Löwdin's method, and our own script averages over energy, so counts and shares are approximate.", "A shell's centre is the mean energy of the middle 80% of its filled states, over all its element's atoms, and its marks are the means around their 10% and 90% points. Its count includes its share of the bonds, so a formally empty shell has one too.", "Energies are from the Fermi level, and states are counted down to −12 eV, or −17 for Ba 5p, Ga 4s and Ga 4p. A shell may have gaps between its marks, so its centre is a mean and needn't be a level. Weight in a distant band can pull a mark far out, and the centre too.", "Densities of states are of both spins, and are converged to about 5%, except beside narrow peaks and in dips. Those at the Fermi level are averaged over about 0.1 eV, so beside a steep edge they take in its tail.", "The rest of the states lies in shells that aren't named, such as most elements' outer s, or in no orbital, as between the atoms. Most metals' empty p shells aren't projected on, so their neighbours' counts and shares take in part of that weight.", "The empty d shell of Ba is projected on for the shares, and not for the counts.", "The d shell of Ba is wide enough to take in part of the neighbours' states, so its weight at the Fermi level can be too high.", "These states are calculated without spin–orbit coupling, which would split Ba 5p."], "structure": {"cell": {"a": 4.628, "b": 4.708, "c": 27.024}, "sites": [["Ba", "2a", 0, 0, 0], ["Ba", "4j", 0.5, 0, 0.3486], ["Ag", "4i", 0, 0, 0.4467], ["Ag", "4j", 0.5, 0, 0.1987], ["Ga", "4i", 0, 0, 0.2501], ["Ga", "4j", 0.5, 0, 0.1001]], "relaxed_in": "r²SCAN", "starting_structure": "a calculated one from the Alexandria database"}, "values": {"filled_shells": {"Ba 5p": {"electrons_per_atom": 6.0, "centre_eV": -13.78, "lower_mark_eV": -14.1, "upper_mark_eV": -13.3}, "Ag 4d": {"electrons_per_atom": 9.8, "centre_eV": -5.08, "lower_mark_eV": -5.7, "upper_mark_eV": -4.4}, "Ga 4s": {"electrons_per_atom": 1.6, "centre_eV": -5.89, "lower_mark_eV": -7.6, "upper_mark_eV": -2.0}, "Ga 4p": {"electrons_per_atom": 2.5, "centre_eV": -1.9, "lower_mark_eV": -6.4, "upper_mark_eV": -0.2}}, "states_at_the_fermi_level_per_eV_per_atom": 0.65, "mean_states_per_eV_per_atom_in_ranges_from_the_fermi_level": {"−1.5 to 0 eV": 0.49, "−0.3 to 0 eV": 0.63, "0 to 0.3 eV": 0.7, "0 to 1.5 eV": 0.59}, "shares_at_the_fermi_level_percent": {"Ga 4p": 55, "Ba 5d": 28, "Ag 4d": 4, "Ga 4s": 3, "the rest": 10}, "states_at_the_fermi_level_per_eV_per_atom_of_its_element": {"Ba 5d": 0.68, "Ag 4d": 0.066, "Ga 4s": 0.048, "Ga 4p": 0.99}}, "ground_state": {"method": "r²SCAN", "program": "our DFT code", "energy_above_hull_meV_per_atom": 89, "magnetic_order": "none"}, "notes_on_the_results": {"notes": ["Within 1.5 eV of the Fermi level the density of states, per eV and atom and averaged over about 0.1 eV, is highest (0.74) at +0.30 eV. It stays above half of that from −1.13 to +1.43 eV. Within 1.5 eV of the Fermi level it is lowest (0.30) at the lower end of that range."]}, "run_times": {"this_property": ["Our DFT code, r²SCAN single point with density of states, 2 runs (11 atoms, 8×8×8 k-mesh, 15×15×15 k-mesh for the density of states): 53 s to 2.6 min each on 16 vCPUs.", "Of these, the runs added for the analysis of the shells (methods run: r²SCAN) used 41 vCPU-minutes.", "Of these, the runs added for the analysis of the Fermi level (methods run: r²SCAN) used 14 vCPU-minutes.", "A calculation may also rest on runs that weren't added for it."]}}